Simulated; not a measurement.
{"film": "silicon-rich hydrogenated amorphous silicon nitride (SiN:H) with 13% H", "gas": "HF", "bond": "Si–N", "reaction": "Si–N + HF → Si–F + H–N", "method": "Plane-wave PAW DFT in VASP 6.6.1, at Γ, in fixed periodic cells with one molecule and no spin. The learned potential PET-MAD, with D3(BJ), proposed paths from each bond's roomiest sides, chose the bonds that DFT repeats, and chose the optimiser's steps. r²SCAN+rVV10 converged every minimum and saddle on its own forces at 400 eV, and relaxed down both sides of each saddle. Vibrations, and the energies that an outcome or a doubt quotes, are also at those settings. The other energies are single points at those structures, at 600 eV and with harder PAW datasets for most non-metals, in r²SCAN+rVV10, r²SCAN, rev-vdW-DF2 and PBE0-D3(BJ), of which the last three may prefer other structures. The top and the products were also tried as a triplet and with opposed spins, in r²SCAN+rVV10.", "cells": "The film is modelled by 5 periodic cells, with no surface, which were chosen from 12 for a low energy and a wide gap. Each was built from chosen groups, with no dangling bond, by Wooten, Winer and Weaire's bond switching on our own rough springs, at a chosen 2.6 g/cm³, so its chemistry is assumed, and a deposited film has more defects. The learned potential PET-MAD-S 1.6 then relaxed each, with or without a brief anneal, and kept whichever of 50 or more local disturbances lowered it, and r²SCAN+rVV10 relaxed it to zero stress. This record uses 3 of them, with their atoms relaxed again in VASP.", "atoms_in_a_cell": {"Si": 52, "N": 56, "H": 16}, "check_against_measurements": "These reactions missed our check against the literature, which is thin, and covers only H₂O and H₂ at Si–O, Ge–O, Si–Si and Si–N. With zero-point energies, r²SCAN+rVV10's lowest energies of reaction were 0.5 to 1.6 eV under four measured enthalpies, in silica, a sodium silicate and amorphous silicon, with one sign right. That mean error of 1.1 eV, or 530% of their size, misses both our first mark of 35% and the looser 0.3 eV that replaced it. Looking afterwards, we found each measured value between our lowest and typical ones, so these quickly made cells' most strained bonds are probably weaker than those that such measurements see. Only two of three measured orders were right, as H₂ came out harder to free from silicon than from its nitride. Two barriers met their mark of 25% on average, which says little: H₂'s release from silicon was 36% too high, and SiO₂'s typical barrier for H₂O matched a value that a model only extrapolates from the growth of cracks.", "known_errors": "In 14 such reactions of small molecules, all four functionals put the top too low against CCSD(T), by 0.16 to 0.23 eV on average (12 to 18%). So their agreement doesn't bound the error, and a rate may be 10³ to 10⁴ times too high at 25 °C, though tunnelling would raise the true one. Their energies of reaction were 0.03 to 0.05 eV off (4 to 8%). At 26 bonds in films, none of them a sulphide or selenide, our second DFT code agreed in r²SCAN+rVV10 to about 0.01 eV (1 to 2%). So did a 2×2×2 mesh, but for In₂O₃ and silicon's Si–Si, where it was 0.05 to 0.08 eV higher (3 to 13%). The search can miss the molecule's lowest pose near a bond, which leaves a barrier too low. The rest is by the learned potential. In a cell twice as wide, tops moved by 0.05 eV on average (3%) and products by 0.08 eV (13%), mostly down. The choice of random bonds leaves a typical value unsure by about 0.2 eV (11% of a top, and 27% of an energy of reaction), and a lowest value depends on these cells' few most strained bonds. In eight cases of silicon's compounds with no metal, a search with twice the effort moved no lowest or median top or energy of reaction by over 0.07 eV (7% of their mean size).", "definitions": "The molecule H–Y splits across one of the film's bonds M–X, to give M–Y and X–H. Here M is Si, X is N, and Y is the molecule's F. Energies over the free gas include the strain of making room in a cell of fixed volume, which a surface would spare, and which can outweigh the bonds' own energies in a dense film or for a large molecule. The molecule reacts alone, inside the film. A second molecule, a surface, a charge or a radical can lower the barrier greatly. Other reactions, as where H goes to an atom that isn't bonded to M, weren't searched, and may be easier or end lower. These products too may lie lower once they have moved further apart. The top is the path's highest saddle, and the barrier counts from the lowest minimum found before it, which is usually the intact molecule near the bond or bound to M. Its way through the film to that minimum isn't included, and may be the slower step. The potential also proposed other forms of the molecule and of the products near the path's two ends, and the ways between those and the path weren't followed. The energy of reaction is that of the products' lowest form found. Where the film relaxed lower once the gas was taken away, energies count from that. Rates are for one bond, by harmonic transition-state theory, with no tunnelling or back reaction. Only the molecule, M, X and X's own H vibrate, none more softly than 60 cm⁻¹. A prefactor goes with the barrier as given, and so holds the zero-point term. The rate at 1 bar is the rate once there times the chance that a molecule is there, in equilibrium with an ideal gas, and free energies have each gas at 1 bar. The film needn't last at these temperatures.", "search": "The cells have 492 such bonds. The potential searched 24 at random, and 24 more whose tops or products were their cell's lowest in a quicker look at the rest. At the random ones it found a saddle at 13, products that didn't last at 6, other bonds reacting too or instead at 2, the molecule splitting at another bond first at 2 and no path at 1. Those counts aren't DFT's.", "summary_eV": {"the lowest top over the free gas": {"r²SCAN+rVV10": -0.37, "r²SCAN": -0.19, "rev-vdW-DF2": -0.33, "PBE0-D3(BJ)": -0.24, "note": "Of the 7 bonds studied, the molecule splits at another bond first at 1. M and X stay bonded."}, "the barrier at the bond with the lowest top": {"r²SCAN+rVV10": 0.43, "r²SCAN": 0.43, "rev-vdW-DF2": 0.41, "PBE0-D3(BJ)": 0.45, "note": "Of the 7 bonds studied, the molecule splits at another bond first at 1. M and X stay bonded."}, "the lowest energy of reaction": {"r²SCAN+rVV10": -1.91, "r²SCAN": -1.75, "rev-vdW-DF2": -1.53, "PBE0-D3(BJ)": -1.83}, "a typical top over the free gas": {"r²SCAN+rVV10": 0.86, "r²SCAN": 1.04, "rev-vdW-DF2": 0.9, "PBE0-D3(BJ)": 0.99, "note": "It's over 3 bonds. The potential found a path of this reaction's own at only 13 of 24 random bonds. M and X stay bonded at 3 of them. A doubt at one of them: The path's own end is only 0.17 eV under its top, so the way on to the products' lowest form may pass higher."}, "a typical barrier": {"r²SCAN+rVV10": 1.28, "r²SCAN": 1.29, "rev-vdW-DF2": 1.25, "PBE0-D3(BJ)": 1.32, "note": "It's over 3 bonds. The potential found a path of this reaction's own at only 13 of 24 random bonds. M and X stay bonded at 3 of them. A doubt at one of them: The path's own end is only 0.17 eV under its top, so the way on to the products' lowest form may pass higher."}, "a typical energy of reaction": {"r²SCAN+rVV10": 0.54, "r²SCAN": 0.72, "rev-vdW-DF2": 0.64, "PBE0-D3(BJ)": 0.65, "note": "It's over 3 bonds. The potential found a path of this reaction's own at only 13 of 24 random bonds. M and X stay bonded at 3 of them."}}, "methods_agree_on": {"the sign of the lowest energy of reaction": true, "the sign of a typical energy of reaction": true, "the order of the bonds' tops": true, "the order of their energies of reaction": true}, "bonds": [{"cell": 1, "atoms_M_and_X": [7, 96], "chosen_for": "a low top", "outcome": "The path has one saddle. The barrier counts from another minimum of the molecule's, which lies 0.06 eV under the path's start. M and X stay bonded in the products.", "over_the_free_gas_and_the_bare_film_eV": {"before the top": {"r²SCAN+rVV10": -0.56, "r²SCAN": -0.39, "rev-vdW-DF2": -0.49, "PBE0-D3(BJ)": -0.47}, "top": {"r²SCAN+rVV10": -0.28, "r²SCAN": -0.12, "rev-vdW-DF2": -0.22, "PBE0-D3(BJ)": -0.17}, "products": {"r²SCAN+rVV10": -1.49, "r²SCAN": -1.33, "rev-vdW-DF2": -1.3, "PBE0-D3(BJ)": -1.37}}, "barrier_eV": {"r²SCAN+rVV10": 0.28, "r²SCAN": 0.28, "rev-vdW-DF2": 0.27, "PBE0-D3(BJ)": 0.3}, "r²SCAN+rVV10": {"zero-point_energies_to_add_eV": {"before the top": 0.07, "top": -0.01, "products": 0.12}, "top's_imaginary_wavenumber_with_the_rest_of_the_film_held_per_cm": 453, "bare_film": {"M's_neighbours_Å": "N 1.75, N 1.77, N 1.78, Si 2.26", "X's_neighbours_Å": "Si 1.72, Si 1.78, Si 1.79", "angles_at_X_from_M_degrees": [103, 113], "distances_Å": {"M–X": 1.78}, "Bader_charges": {"M": 2.72, "X": -2.29}, "gap_at_Γ_eV": {"r²SCAN+rVV10": 2.51, "PBE0-D3(BJ)": 3.99}}, "before the top": {"distances_Å": {"M–X": 1.79, "M–Y": 2.82, "Y–H": 0.97, "X–H": 2.62}, "Bader_charges": {"M": 2.68, "X": -2.29, "Y": -0.8, "H": 0.72}, "Y's_neighbours_Å": "H 0.97", "gap_at_Γ_eV": {"r²SCAN+rVV10": 2.51, "PBE0-D3(BJ)": 4.0}}, "top": {"distances_Å": {"M–X": 1.88, "M–Y": 2.18, "Y–H": 1.08, "X–H": 1.39}, "Bader_charges": {"M": 2.68, "X": -2.22, "Y": -0.79, "H": 0.65}, "gap_at_Γ_eV": {"r²SCAN+rVV10": 2.5, "PBE0-D3(BJ)": 3.98}}, "products": {"distances_Å": {"M–X": 2.15, "M–Y": 1.65, "Y–H": 2.09, "X–H": 1.03}, "Bader_charges": {"M": 2.68, "X": -2.0, "Y": -0.87, "H": 0.46}, "Y's_neighbours_Å": "Si 1.65", "gap_at_Γ_eV": {"r²SCAN+rVV10": 2.49, "PBE0-D3(BJ)": 3.97}}, "atoms_about_M_at_the_top_Å": "Si(M) 0.00 0.00 0.00; N -0.15 1.40 -1.03; N 1.63 -0.62 -0.27; N(X) -0.72 -0.58 1.64; H(H) -0.19 0.66 1.99; F(Y) 0.44 1.44 1.58; Si -1.46 -1.09 -1.41; H 0.22 2.30 -0.71; Si 0.03 0.99 -2.69; Si -2.47 -0.75 1.26; Si 0.27 -1.76 2.43; N -2.83 0.89 0.67; N 1.86 -1.06 2.46; H 0.20 3.56 0.67; N 0.18 -3.28 1.58; H -0.63 0.32 3.97", "rates": {"25 °C": {"log10_prefactor_per_s": 13.5, "log10_rate_once_there_per_s": 8.7, "log10_rate_at_1_bar_per_s": 8.7, "its_range_over_the_methods": [8.0, 8.9], "free_energy_of_reaction_eV": -0.95}, "400 °C": {"log10_prefactor_per_s": 12.7, "log10_rate_once_there_per_s": 10.6, "log10_rate_at_1_bar_per_s": 7.9, "its_range_over_the_methods": [6.6, 7.9], "free_energy_of_reaction_eV": -0.37}, "900 °C": {"log10_prefactor_per_s": 12.5, "log10_rate_once_there_per_s": 11.3, "log10_rate_at_1_bar_per_s": 7.0, "its_range_over_the_methods": [6.3, 7.0], "free_energy_of_reaction_eV": 0.39}}}}, {"cell": 1, "atoms_M_and_X": [38, 100], "chosen_for": "being typical", "outcome": "The path has one saddle. The barrier counts from another minimum of the molecule's, which lies 0.11 eV under the path's start. M and X stay bonded in the products.", "over_the_free_gas_and_the_bare_film_eV": {"before the top": {"r²SCAN+rVV10": -0.53, "r²SCAN": -0.37, "rev-vdW-DF2": -0.49, "PBE0-D3(BJ)": -0.46}, "top": {"r²SCAN+rVV10": 0.63, "r²SCAN": 0.8, "rev-vdW-DF2": 0.63, "PBE0-D3(BJ)": 0.77}, "products": {"r²SCAN+rVV10": 0.25, "r²SCAN": 0.42, "rev-vdW-DF2": 0.34, "PBE0-D3(BJ)": 0.36}}, "barrier_eV": {"r²SCAN+rVV10": 1.16, "r²SCAN": 1.16, "rev-vdW-DF2": 1.12, "PBE0-D3(BJ)": 1.22}, "r²SCAN+rVV10": {"zero-point_energies_to_add_eV": {"before the top": 0.07, "top": 0.03, "products": 0.13}, "top's_imaginary_wavenumber_with_the_rest_of_the_film_held_per_cm": 251, "bare_film": {"M's_neighbours_Å": "H 1.47, N 1.72, N 1.75, N 1.76", "X's_neighbours_Å": "Si 1.73, Si 1.75, Si 1.75", "angles_at_X_from_M_degrees": [108, 125], "distances_Å": {"M–X": 1.75}, "Bader_charges": {"M": 3.0, "X": -2.33}, "gap_at_Γ_eV": {"r²SCAN+rVV10": 2.51, "PBE0-D3(BJ)": 3.99}}, "before the top": {"distances_Å": {"M–X": 1.75, "M–Y": 3.79, "Y–H": 0.97, "X–H": 4.15}, "Bader_charges": {"M": 3.0, "X": -2.32, "Y": -0.8, "H": 0.72}, "Y's_neighbours_Å": "H 0.97", "gap_at_Γ_eV": {"r²SCAN+rVV10": 2.51, "PBE0-D3(BJ)": 3.99}}, "top": {"distances_Å": {"M–X": 1.85, "M–Y": 2.16, "Y–H": 1.38, "X–H": 1.13}, "Bader_charges": {"M": 3.02, "X": -2.17, "Y": -0.82, "H": 0.57}, "gap_at_Γ_eV": {"r²SCAN+rVV10": 2.46, "PBE0-D3(BJ)": 3.96}}, "products": {"distances_Å": {"M–X": 1.9, "M–Y": 1.73, "Y–H": 2.0, "X–H": 1.03}, "Bader_charges": {"M": 3.07, "X": -2.04, "Y": -0.88, "H": 0.47}, "Y's_neighbours_Å": "Si 1.73", "gap_at_Γ_eV": {"r²SCAN+rVV10": 2.43, "PBE0-D3(BJ)": 3.93}}, "atoms_about_M_at_the_top_Å": "Si(M) 0.00 0.00 0.00; H 0.19 -1.25 0.78; N 1.56 0.70 -0.09; N -0.67 -0.63 -1.47; N(X) -1.11 0.79 1.25; H(H) -1.17 1.63 0.50; F(Y) -0.72 1.88 -0.78; H 1.57 -1.99 -0.87; Si -2.70 -0.01 1.03; Si -2.28 -1.20 -1.48; Si 2.34 0.90 -1.63; Si 2.12 1.72 1.22; N -2.55 -1.56 0.20; Si -0.36 1.58 2.72; N 1.31 1.23 2.66; H -3.37 0.86 0.05; N -0.73 3.23 2.35; H -2.98 3.20 0.96; Si -2.41 3.67 2.24", "rates": {"25 °C": {"log10_prefactor_per_s": 12.6, "log10_rate_once_there_per_s": -7.0, "log10_rate_at_1_bar_per_s": -7.0, "its_range_over_the_methods": [-8.3, -6.4], "free_energy_of_reaction_eV": 0.8}, "400 °C": {"log10_prefactor_per_s": 12.2, "log10_rate_once_there_per_s": 3.5, "log10_rate_at_1_bar_per_s": 0.5, "its_range_over_the_methods": [-0.8, 0.5], "free_energy_of_reaction_eV": 1.39}, "900 °C": {"log10_prefactor_per_s": 12.0, "log10_rate_once_there_per_s": 7.0, "log10_rate_at_1_bar_per_s": 2.6, "its_range_over_the_methods": [1.9, 2.6], "free_energy_of_reaction_eV": 2.17}}}}, {"cell": 2, "atoms_M_and_X": [29, 96], "chosen_for": "a low top", "outcome": "The path has one saddle. The barrier counts from another minimum of the molecule's, which lies 0.36 eV under the path's start. With the rest of the film held, the reacting atoms have no unstable vibration at the top, so their softest stands in for it, and any rate is rougher. M and X stay bonded in the products.", "over_the_free_gas_and_the_bare_film_eV": {"before the top": {"r²SCAN+rVV10": -0.8, "r²SCAN": -0.62, "rev-vdW-DF2": -0.74, "PBE0-D3(BJ)": -0.69}, "top": {"r²SCAN+rVV10": -0.37, "r²SCAN": -0.19, "rev-vdW-DF2": -0.33, "PBE0-D3(BJ)": -0.24}, "products": {"r²SCAN+rVV10": -0.91, "r²SCAN": -0.72, "rev-vdW-DF2": -0.81, "PBE0-D3(BJ)": -0.75}}, "barrier_eV": {"r²SCAN+rVV10": 0.43, "r²SCAN": 0.43, "rev-vdW-DF2": 0.41, "PBE0-D3(BJ)": 0.45}, "r²SCAN+rVV10": {"zero-point_energies_to_add_eV": {"before the top": 0.06, "top": -0.01, "products": 0.13}, "bare_film": {"M's_neighbours_Å": "N 1.75, N 1.76, N 1.78, Si 2.41", "X's_neighbours_Å": "Si 1.75, Si 1.75, Si 1.79", "angles_at_X_from_M_degrees": [113, 116], "distances_Å": {"M–X": 1.75}, "Bader_charges": {"M": 2.25, "X": -2.31}, "gap_at_Γ_eV": {"r²SCAN+rVV10": 2.65, "PBE0-D3(BJ)": 4.09}}, "before the top": {"distances_Å": {"M–X": 1.75, "M–Y": 3.18, "Y–H": 0.99, "X–H": 3.66}, "Bader_charges": {"M": 2.29, "X": -2.31, "Y": -0.81, "H": 0.72}, "Y's_neighbours_Å": "H 0.99", "gap_at_Γ_eV": {"r²SCAN+rVV10": 2.64, "PBE0-D3(BJ)": 4.08}}, "top": {"distances_Å": {"M–X": 1.82, "M–Y": 2.56, "Y–H": 1.22, "X–H": 1.22}, "Bader_charges": {"M": 2.19, "X": -2.2, "Y": -0.78, "H": 0.6}, "gap_at_Γ_eV": {"r²SCAN+rVV10": 2.65, "PBE0-D3(BJ)": 4.08}}, "products": {"distances_Å": {"M–X": 1.89, "M–Y": 1.76, "Y–H": 2.05, "X–H": 1.02}, "Bader_charges": {"M": 2.35, "X": -2.02, "Y": -0.88, "H": 0.46}, "Y's_neighbours_Å": "Si 1.76", "gap_at_Γ_eV": {"r²SCAN+rVV10": 2.64, "PBE0-D3(BJ)": 4.08}}, "atoms_about_M_at_the_top_Å": "Si(M) 0.00 0.00 0.00; N 0.67 1.56 -0.42; N -1.76 0.19 0.04; N(X) 0.29 -0.39 1.76; H(H) 1.44 -0.64 1.45; Si 0.22 -2.04 -1.24; F(Y) 2.39 -0.63 0.68; N -1.00 0.81 -2.47; Si -2.37 0.20 -1.56; Si -0.33 2.28 -1.70; Si -2.29 0.83 1.56; Si 0.24 1.11 2.84; Si -0.81 -1.59 2.49; N -1.11 1.92 2.15; N 1.61 1.96 2.33; N -2.21 -0.53 2.74; H 3.15 0.91 -1.43; H 3.41 -0.44 1.97; H 2.45 -2.95 1.58; N 0.23 -2.25 3.75; N 3.95 -0.13 2.80", "rates": {"25 °C": {"log10_prefactor_per_s": 13.5, "log10_rate_once_there_per_s": 6.2, "log10_rate_at_1_bar_per_s": 6.2, "its_range_over_the_methods": [5.8, 6.6], "free_energy_of_reaction_eV": -0.36}, "400 °C": {"log10_prefactor_per_s": 12.8, "log10_rate_once_there_per_s": 9.6, "log10_rate_at_1_bar_per_s": 8.3, "its_range_over_the_methods": [6.9, 8.3], "free_energy_of_reaction_eV": 0.22}, "900 °C": {"log10_prefactor_per_s": 12.6, "log10_rate_once_there_per_s": 10.8, "log10_rate_at_1_bar_per_s": 7.2, "its_range_over_the_methods": [6.4, 7.2], "free_energy_of_reaction_eV": 0.97}}}}, {"cell": 2, "atoms_M_and_X": [34, 77], "chosen_for": "being typical", "outcome": "The path has one saddle. The barrier counts from another minimum of the molecule's, which lies 0.13 eV under the path's start. With the rest of the film held, the reacting atoms have no unstable vibration at the top, so their softest stands in for it, and any rate is rougher. M and X stay bonded in the products.", "over_the_free_gas_and_the_bare_film_eV": {"before the top": {"r²SCAN+rVV10": -0.11, "r²SCAN": 0.09, "rev-vdW-DF2": -0.03, "PBE0-D3(BJ)": 0.02}, "top": {"r²SCAN+rVV10": 0.94, "r²SCAN": 1.14, "rev-vdW-DF2": 0.97, "PBE0-D3(BJ)": 1.09}, "products": {"r²SCAN+rVV10": 0.76, "r²SCAN": 0.95, "rev-vdW-DF2": 0.85, "PBE0-D3(BJ)": 0.87}}, "barrier_eV": {"r²SCAN+rVV10": 1.05, "r²SCAN": 1.05, "rev-vdW-DF2": 0.99, "PBE0-D3(BJ)": 1.08}, "r²SCAN+rVV10": {"zero-point_energies_to_add_eV": {"before the top": 0.07, "top": 0.09, "products": 0.13}, "bare_film": {"M's_neighbours_Å": "H 1.47, N 1.71, N 1.72, N 1.72", "X's_neighbours_Å": "Si 1.69, Si 1.71, Si 1.73", "angles_at_X_from_M_degrees": [115, 118], "distances_Å": {"M–X": 1.71}, "Bader_charges": {"M": 3.0, "X": -2.34}, "gap_at_Γ_eV": {"r²SCAN+rVV10": 2.65, "PBE0-D3(BJ)": 4.09}}, "before the top": {"distances_Å": {"M–X": 1.71, "M–Y": 3.22, "Y–H": 1.0, "X–H": 2.45}, "Bader_charges": {"M": 2.99, "X": -2.33, "Y": -0.81, "H": 0.69}, "Y's_neighbours_Å": "H 1.00", "gap_at_Γ_eV": {"r²SCAN+rVV10": 2.62, "PBE0-D3(BJ)": 4.06}}, "top": {"distances_Å": {"M–X": 1.82, "M–Y": 2.22, "Y–H": 1.65, "X–H": 1.05}, "Bader_charges": {"M": 2.98, "X": -2.12, "Y": -0.83, "H": 0.52}, "gap_at_Γ_eV": {"r²SCAN+rVV10": 2.63, "PBE0-D3(BJ)": 4.07}}, "products": {"distances_Å": {"M–X": 1.89, "M–Y": 1.75, "Y–H": 2.11, "X–H": 1.03}, "Bader_charges": {"M": 3.02, "X": -2.04, "Y": -0.87, "H": 0.46}, "Y's_neighbours_Å": "Si 1.75", "gap_at_Γ_eV": {"r²SCAN+rVV10": 2.62, "PBE0-D3(BJ)": 4.07}}, "atoms_about_M_at_the_top_Å": "Si(M) 0.00 0.00 0.00; H 1.41 0.27 -0.32; N -1.04 -0.52 -1.25; N -0.71 1.51 0.56; N(X) -0.57 -1.06 1.36; H(H) -0.56 -1.90 0.73; F(Y) 0.64 -2.09 -0.40; H 1.89 -1.62 0.53; Si -1.52 2.18 -0.92; Si -2.69 -0.33 -0.99; Si -0.38 -0.40 -2.86; Si 0.78 -1.65 2.39; N 2.20 -1.46 1.50; Si -2.25 -0.80 1.94; N -3.22 -0.31 0.66; N 0.94 -1.53 -3.06; N -2.10 0.65 2.92; N 0.99 -0.68 3.77; N 0.07 -3.24 2.58; Si 1.42 -3.21 -2.63; N -2.88 -2.35 2.37; N 2.78 -3.09 -1.58; Si -1.68 -3.63 2.72; N 0.45 -4.44 -1.89", "rates": {"25 °C": {"log10_prefactor_per_s": 12.0, "log10_rate_once_there_per_s": -5.8, "log10_rate_at_1_bar_per_s": -11.9, "its_range_over_the_methods": [-15.3, -11.9], "free_energy_of_reaction_eV": 1.32}, "400 °C": {"log10_prefactor_per_s": 12.2, "log10_rate_once_there_per_s": 4.4, "log10_rate_at_1_bar_per_s": -2.6, "its_range_over_the_methods": [-4.1, -2.6], "free_energy_of_reaction_eV": 1.93}, "900 °C": {"log10_prefactor_per_s": 12.3, "log10_rate_once_there_per_s": 7.8, "log10_rate_at_1_bar_per_s": 0.7, "its_range_over_the_methods": [-0.2, 0.7], "free_energy_of_reaction_eV": 2.72}}}}, {"cell": 3, "atoms_M_and_X": [17, 55], "chosen_for": "low products", "outcome": "The path has 2 saddles.", "over_the_free_gas_and_the_bare_film_eV": {"before the top": {"r²SCAN+rVV10": -0.31, "r²SCAN": -0.11, "rev-vdW-DF2": -0.21, "PBE0-D3(BJ)": -0.19}, "top": {"r²SCAN+rVV10": 0.1, "r²SCAN": 0.29, "rev-vdW-DF2": 0.14, "PBE0-D3(BJ)": 0.25}, "products": {"r²SCAN+rVV10": -1.91, "r²SCAN": -1.75, "rev-vdW-DF2": -1.53, "PBE0-D3(BJ)": -1.83}}, "barrier_eV": {"r²SCAN+rVV10": 0.4, "r²SCAN": 0.4, "rev-vdW-DF2": 0.35, "PBE0-D3(BJ)": 0.44}, "r²SCAN+rVV10": {"zero-point_energies_to_add_eV": {"before the top": 0.07, "top": 0.06, "products": 0.15}, "top's_imaginary_wavenumber_with_the_rest_of_the_film_held_per_cm": 112, "each_step's_start,_saddle_and_end_over_the_path's_start,_at_the_search's_settings,_eV": [[0.0, 0.36, 0.21], [0.21, 0.32, -1.61]], "bare_film": {"M's_neighbours_Å": "N 1.79, N 1.79, N 1.79, Si 2.25", "X's_neighbours_Å": "Si 1.72, Si 1.79, Si 1.85", "angles_at_X_from_M_degrees": [111, 128], "distances_Å": {"M–X": 1.79}, "Bader_charges": {"M": 1.93, "X": -2.28}, "gap_at_Γ_eV": {"r²SCAN+rVV10": 2.65, "PBE0-D3(BJ)": 4.08}}, "before the top": {"distances_Å": {"M–X": 1.84, "M–Y": 2.96, "Y–H": 0.98, "X–H": 1.62}, "Bader_charges": {"M": 2.22, "X": -2.24, "Y": -0.81, "H": 0.71}, "Y's_neighbours_Å": "H 0.98", "gap_at_Γ_eV": {"r²SCAN+rVV10": 2.65, "PBE0-D3(BJ)": 4.08}}, "top": {"distances_Å": {"M–X": 1.93, "M–Y": 2.29, "Y–H": 1.47, "X–H": 1.08}, "Bader_charges": {"M": 1.87, "X": -2.11, "Y": -0.81, "H": 0.57}, "gap_at_Γ_eV": {"r²SCAN+rVV10": 2.69, "PBE0-D3(BJ)": 4.11}}, "products": {"distances_Å": {"M–X": 2.54, "M–Y": 1.65, "Y–H": 2.75, "X–H": 1.02}, "Bader_charges": {"M": 2.16, "X": -1.96, "Y": -0.89, "H": 0.45}, "Y's_neighbours_Å": "Si 1.65", "gap_at_Γ_eV": {"r²SCAN+rVV10": 2.56, "PBE0-D3(BJ)": 3.97}}, "atoms_about_M_at_the_top_Å": "Si(M) 0.00 0.00 0.00; N -0.68 -1.31 0.96; N 1.12 -0.91 -1.09; N(X) 0.63 1.72 0.61; H(H) -0.23 1.77 1.26; Si -1.38 0.96 -1.46; H 0.63 -0.92 -1.99; F(Y) -1.53 1.09 1.31; Si -1.24 -2.56 -0.14; Si 0.16 3.05 -0.74; N -1.45 2.63 -1.10; Si 2.17 2.14 1.34; N 1.37 2.65 -1.94; N 3.26 1.75 0.08; H 2.33 1.45 2.63; H -1.99 0.07 3.48; Si -2.84 3.22 -0.22; N -0.44 3.75 2.30; N -3.92 2.05 0.51; N 2.20 3.84 1.48", "rates": {"25 °C": {"log10_prefactor_per_s": 12.6, "log10_rate_once_there_per_s": 5.8, "log10_rate_at_1_bar_per_s": 3.0, "its_range_over_the_methods": [-0.3, 3.0], "free_energy_of_reaction_eV": -1.34}, "400 °C": {"log10_prefactor_per_s": 12.6, "log10_rate_once_there_per_s": 9.6, "log10_rate_at_1_bar_per_s": 4.2, "its_range_over_the_methods": [2.7, 4.2], "free_energy_of_reaction_eV": -0.72}, "900 °C": {"log10_prefactor_per_s": 12.6, "log10_rate_once_there_per_s": 10.8, "log10_rate_at_1_bar_per_s": 4.7, "its_range_over_the_methods": [3.9, 4.7], "free_energy_of_reaction_eV": 0.07}}}}, {"cell": 3, "atoms_M_and_X": [36, 78], "chosen_for": "a low top", "outcome": "By DFT, the molecule splits at another bond first, so only these products are given, as DFT relaxed them from the potential's.", "over_the_free_gas_and_the_bare_film_eV": {"products": {"r²SCAN+rVV10": -1.69, "r²SCAN": -1.54, "rev-vdW-DF2": -1.29, "PBE0-D3(BJ)": -1.68}}, "r²SCAN+rVV10": {"zero-point_energies_to_add_eV": {"products": 0.15}, "bare_film": {"M's_neighbours_Å": "N 1.71, N 1.72, N 1.82, N 1.85", "X's_neighbours_Å": "Si 1.77, Si 1.84, Si 1.85", "angles_at_X_from_M_degrees": [110, 131], "distances_Å": {"M–X": 1.85}, "Bader_charges": {"M": 3.03, "X": -2.25}, "gap_at_Γ_eV": {"r²SCAN+rVV10": 2.65, "PBE0-D3(BJ)": 4.08}}, "products": {"distances_Å": {"M–X": 2.89, "M–Y": 1.63, "Y–H": 1.71, "X–H": 1.01}, "Bader_charges": {"M": 3.15, "X": -2.01, "Y": -0.89, "H": 0.48}, "Y's_neighbours_Å": "Si 1.63", "gap_at_Γ_eV": {"r²SCAN+rVV10": 2.59, "PBE0-D3(BJ)": 4.02}}, "atoms_about_M_in_the_products_Å": "Si(M) 0.00 0.00 0.00; F(Y) -0.04 -0.09 -1.63; N -1.10 -1.02 0.75; N 1.45 -0.91 0.11; N -0.21 1.60 0.60; H(H) -1.60 0.47 -2.09; N(X) -2.43 0.34 -1.52; Si -1.18 -2.64 0.20; Si 2.81 -0.13 0.75; Si 2.49 0.76 -2.16; Si -3.00 -1.29 -1.31; N -2.57 2.95 -0.27; N -3.73 -1.38 0.31; N -0.72 3.18 -2.34; Si -3.38 1.75 -1.35; H 0.88 -1.35 -3.96; H -1.22 3.08 -3.23; N -4.31 -1.37 -2.39; N -4.93 1.12 -0.92; H -4.05 -1.25 -3.36", "rates": {"25 °C": {"free_energy_of_reaction_eV": -1.12}, "400 °C": {"free_energy_of_reaction_eV": -0.52}, "900 °C": {"free_energy_of_reaction_eV": 0.25}}}}, {"cell": 3, "atoms_M_and_X": [37, 101], "chosen_for": "being typical", "outcome": "The path has one saddle. The barrier counts from another minimum of the molecule's, which lies 0.04 eV under the path's start. The products' lowest form is 0.19 eV under the path's own end. M and X stay bonded in the products.", "over_the_free_gas_and_the_bare_film_eV": {"before the top": {"r²SCAN+rVV10": -0.62, "r²SCAN": -0.47, "rev-vdW-DF2": -0.54, "PBE0-D3(BJ)": -0.56}, "top": {"r²SCAN+rVV10": 1.01, "r²SCAN": 1.18, "rev-vdW-DF2": 1.09, "PBE0-D3(BJ)": 1.09}, "products": {"r²SCAN+rVV10": 0.63, "r²SCAN": 0.8, "rev-vdW-DF2": 0.72, "PBE0-D3(BJ)": 0.71}}, "barrier_eV": {"r²SCAN+rVV10": 1.63, "r²SCAN": 1.64, "rev-vdW-DF2": 1.63, "PBE0-D3(BJ)": 1.65}, "r²SCAN+rVV10": {"zero-point_energies_to_add_eV": {"before the top": 0.07, "top": 0.06, "products": 0.14}, "top's_imaginary_wavenumber_with_the_rest_of_the_film_held_per_cm": 169, "bare_film": {"M's_neighbours_Å": "N 1.71, N 1.75, N 1.77, N 1.79", "X's_neighbours_Å": "Si 1.75, Si 1.78, Si 1.80", "angles_at_X_from_M_degrees": [118, 127], "distances_Å": {"M–X": 1.75}, "Bader_charges": {"M": 3.08, "X": -2.3}, "gap_at_Γ_eV": {"r²SCAN+rVV10": 2.65, "PBE0-D3(BJ)": 4.08}}, "before the top": {"distances_Å": {"M–X": 1.74, "M–Y": 3.83, "Y–H": 0.97, "X–H": 3.46}, "Bader_charges": {"M": 3.08, "X": -2.3, "Y": -0.82, "H": 0.74}, "Y's_neighbours_Å": "H 0.97", "gap_at_Γ_eV": {"r²SCAN+rVV10": 2.63, "PBE0-D3(BJ)": 4.05}}, "top": {"distances_Å": {"M–X": 1.88, "M–Y": 2.17, "Y–H": 1.47, "X–H": 1.08}, "Bader_charges": {"M": 3.06, "X": -2.12, "Y": -0.83, "H": 0.55}, "gap_at_Γ_eV": {"r²SCAN+rVV10": 2.59, "PBE0-D3(BJ)": 4.01}}, "products": {"distances_Å": {"M–X": 1.87, "M–Y": 1.7, "Y–H": 3.21, "X–H": 1.04}, "Bader_charges": {"M": 3.12, "X": -2.0, "Y": -0.88, "H": 0.44}, "Y's_neighbours_Å": "Si 1.70", "gap_at_Γ_eV": {"r²SCAN+rVV10": 2.63, "PBE0-D3(BJ)": 4.05}}, "atoms_about_M_at_the_top_Å": "Si(M) 0.00 0.00 0.00; N -0.96 0.78 -1.18; N 1.30 -0.80 -0.88; N -1.36 -1.15 0.47; N(X) 0.53 0.70 1.66; H(H) 0.62 1.65 1.14; F(Y) 0.98 1.92 -0.25; H -0.65 1.74 -1.36; Si -1.10 -0.16 -2.61; Si 2.28 0.07 -2.06; Si -0.70 0.91 2.97; Si 2.36 0.72 2.22; N -2.28 0.53 2.48; N 3.40 0.16 0.99; N 3.18 1.45 -1.57; N -0.19 -0.43 4.09; N -0.67 2.62 3.34; N 2.48 -0.30 3.62; N 2.69 2.38 2.61; H 1.89 4.01 0.65", "rates": {"25 °C": {"log10_prefactor_per_s": 12.0, "log10_rate_once_there_per_s": -15.6, "log10_rate_at_1_bar_per_s": -15.6, "its_range_over_the_methods": [-15.9, -15.5], "free_energy_of_reaction_eV": 1.18}, "400 °C": {"log10_prefactor_per_s": 11.9, "log10_rate_once_there_per_s": -0.3, "log10_rate_at_1_bar_per_s": -2.7, "its_range_over_the_methods": [-4.0, -2.7], "free_energy_of_reaction_eV": 1.78}, "900 °C": {"log10_prefactor_per_s": 11.9, "log10_rate_once_there_per_s": 4.9, "log10_rate_at_1_bar_per_s": 0.7, "its_range_over_the_methods": [0.0, 0.7], "free_energy_of_reaction_eV": 2.55}}}, "doubts": ["Some of these results are doubtful; see the notes after them."], "notes_on_the_results": {"doubts": ["The path's own end is only 0.17 eV under its top, so the way on to the products' lowest form may pass higher."]}}], "run_times": ["r²SCAN+rVV10 relaxation of the film alone, in VASP, 3 runs (124 atoms): 217 to 286 s each on 16 vCPUs (AMD EPYC, Intel Xeon).", "a search for the reaction's paths with the learned potential PET-MAD and D3(BJ), 3 runs (126 atoms): 6,081 to 6,754 s each on 8 vCPUs (Intel Xeon).", "r²SCAN+rVV10 search for the saddle and its two sides, in VASP, with the learned potential PET-MAD choosing the steps, 7 runs (126 atoms): 1,264 to 3,876 s each on 16 vCPUs (AMD EPYC).", "r²SCAN+rVV10 relaxation of the products, in VASP, with the learned potential PET-MAD choosing the steps, 7 runs (126 atoms): 207 to 791 s each on 16 vCPUs (AMD EPYC, Intel Xeon).", "single points in r²SCAN+rVV10, then rev-vdW-DF2, then r²SCAN, then PBE0-D3(BJ), in VASP, 23 runs (2 to 126 atoms): 238 to 1,834 s each on 16 vCPUs (AMD EPYC, Intel Xeon).", "r²SCAN+rVV10 vibrations of the reacting atoms, by finite differences, in VASP, 26 runs (124 to 126 atoms): 555 to 2,025 s each on 16 vCPUs (AMD EPYC, Intel Xeon).", "r²SCAN+rVV10 single points with no spin, opposed spins and as a triplet, in VASP, 13 runs (126 atoms): 331 to 688 s each on 16 vCPUs (AMD EPYC, Intel Xeon).", "r²SCAN+rVV10 relaxation of the film once the gas is taken out, in VASP, with the learned potential PET-MAD choosing the steps, 7 runs (124 atoms): 189 to 226 s each on 16 vCPUs (AMD EPYC).", "r²SCAN+rVV10 relaxation and vibrations of the free gas, in VASP (2 atoms): 341 s on 16 vCPUs (Intel Xeon)."]}